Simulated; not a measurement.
{"material": "amorphous Lu₀.₉Al₀.₁O₁.₅ on GaP", "family": "amorphous insulators on silicon, germanium and other cubic channels", "design": {"channel": "GaP", "host": "Lu", "guest": "Al", "share": 0.1, "nitrogen": 0}, "what": "one periodic stack of amorphous Lu₀.₉Al₀.₁O₁.₅ and GaP(001), with two interfaces", "formula": "Al5Ga48Lu43O84P40", "method": "A stack is periodic, with two abrupt interfaces on GaP(001), and has no native oxide, interlayer, hydrogen or fixed charge. Both of the channel's faces end in Ga. The insulator has just enough extra anions to take the electrons of the faces' cut bonds. The insulator was melted and quenched between the faces by the learned potential PET-MAD, with every mass set to 25 u, under restraints that keep the channel whole, its back bonds free of anions, the anions apart and the film unpolarised. Then r²SCAN relaxed it for up to about eight steps at one k-point, with the channel's inner planes held, and lined up the two sides by the potentials at their atoms. The insulator's edges are medians over 6 cells of the glass alone, which PET-MAD quenched and r²SCAN relaxed. They are from PBE0 with 1/ε∞ of exact exchange, in one snapshot of PET-MAD's zero-point and 300 K vibrations. The channel's edges are HSE06's at r²SCAN's lattice, with the valence edge raised as spin–orbit coupling raises r²SCAN's. The code is our DFT code, but for the channel's lattice and spin–orbit shift and the glass's ε∞, which are VASP's.", "check_against_measurements": {"summary": "This method failed its check, against internal photoemission from one group on 12 channels and photoemission from seven groups on silicon. Between channels, a change in the insulator's conduction edge over the channel's valence edge was 0.68 eV off (root mean square), where 0.5 was allowed and predicting no change gives 0.70. A change of insulator was 0.69 eV off for electrons, against 0.64, and 0.87 for holes, against 0.92. Without silica, both were about twice as far off as predicting no change. Against internal photoemission, the conduction edges of insulators other than silica lay 0.5 eV too low on silicon, on average, and 0.5 eV too high on germanium. Barriers for holes were 0.7 eV too high on average, and Al₂O₃'s and HfO₂'s on silicon 0.9 to 2.3 eV too high. Nine of the alloy channels weren't compared, SiGe among them. The channel's gap, which the barrier for electrons subtracts, is unchecked, as are the density, the permittivity and the bonds.", "properties": {}}, "caveats": ["The potential feels no long-range field, and it sets where the ions near the interface end up, and so the interface's dipole. Melting eight pairs again in r²SCAN moved their mean barriers by up to 0.7 eV, and the standard errors leave that out.", "A stack has a gap if r²SCAN gives it over 0.3 eV at its one k-point. The others are averaged in, and the mean is unsound if they are the majority.", "By our own rule, a cell is partly crystallised if its cations' strongest Bragg peak is over half a perfect crystal's. Glassy ones have 0.15 to 0.4 of it, and some lie between.", "The hybrid's gaps of these glasses can miss those of real films by about 2 eV either way. Silica's is 9.9 eV against a measured 8.9 (Afanas'ev and Stesmans, 2000)."], "this_stack": {"electron_barrier_ev": 1.709, "hole_barrier_ev": 1.777, "r2scan_gap_at_one_k_point_ev": 1.88}, "mean_of_all_stacks": {"electron_barrier_ev": 1.493, "hole_barrier_ev": 1.993, "percent_with_a_gap": 100.0}, "partly_crystallised": false, "strongest_bragg_peak_of_the_cations": 0.239, "mean_atom_of_the_channel_faces": {"bonds_to_insulator_anions": 1.938, "bonds_to_insulator_cations": 0.062, "bonds_along_the_face": 0.0, "share_with_under_four_bonds": 0.062}, "largest_force_left_ev_angstrom": 0.126, "quench_ps": 13.8, "structure_from_learned_potential": {"lattice_angstrom": [[10.9, 0.0, 0.0], [0.0, 10.9, 0.0], [0.0, 0.0, 31.139]], "sites_fractional": [["Ga", 0.0123, 0.9936, 0.4325], ["Ga", 0.2262, 0.2057, 0.4462], ["Ga", 0.0073, 0.5254, 0.4444], ["Ga", 0.2302, 0.7388, 0.4355], ["Ga", 0.5152, 0.0014, 0.4335], ["Ga", 0.7411, 0.2208, 0.4432], ["Ga", 0.5093, 0.5006, 0.4296], ["Ga", 0.773, 0.7757, 0.4426], ["P", 0.123, 0.3696, 0.404], ["P", 0.3718, 0.1216, 0.3958], ["P", 0.1289, 0.8688, 0.3891], ["P", 0.3691, 0.6217, 0.3937], ["P", 0.6415, 0.369, 0.3934], ["P", 0.8805, 0.1273, 0.3957], ["P", 0.631, 0.8673, 0.3936], ["P", 0.8768, 0.6315, 0.3968], ["Ga", 0.0022, 0.2554, 0.3524], ["Ga", 0.2535, 0.0008, 0.349], ["Ga", 0.997, 0.7474, 0.349], ["Ga", 0.2435, 0.4919, 0.3521], ["Ga", 0.5006, 0.2487, 0.3513], ["Ga", 0.752, 0.0017, 0.3508], ["Ga", 0.4993, 0.7478, 0.3501], ["Ga", 0.7562, 0.5037, 0.3506], ["P", 0.125, 0.125, 0.3063], ["P", 0.375, 0.375, 0.3063], ["P", 0.125, 0.625, 0.3063], ["P", 0.375, 0.875, 0.3063], ["P", 0.625, 0.125, 0.3063], ["P", 0.875, 0.375, 0.3063], ["P", 0.625, 0.625, 0.3063], ["P", 0.875, 0.875, 0.3063], ["Ga", 0.0, 0.0, 0.2625], ["Ga", 0.25, 0.25, 0.2625], ["Ga", 0.0, 0.5, 0.2625], ["Ga", 0.25, 0.75, 0.2625], ["Ga", 0.5, 0.0, 0.2625], ["Ga", 0.75, 0.25, 0.2625], ["Ga", 0.5, 0.5, 0.2625], ["Ga", 0.75, 0.75, 0.2625], ["P", 0.125, 0.375, 0.2188], ["P", 0.375, 0.125, 0.2188], ["P", 0.125, 0.875, 0.2188], ["P", 0.375, 0.625, 0.2188], ["P", 0.625, 0.375, 0.2188], ["P", 0.875, 0.125, 0.2188], ["P", 0.625, 0.875, 0.2188], ["P", 0.875, 0.625, 0.2188], ["Ga", 0.0, 0.25, 0.175], ["Ga", 0.25, 0.0, 0.175], ["Ga", 0.0, 0.75, 0.175], ["Ga", 0.25, 0.5, 0.175], ["Ga", 0.5, 0.25, 0.175], ["Ga", 0.75, 0.0, 0.175], ["Ga", 0.5, 0.75, 0.175], ["Ga", 0.75, 0.5, 0.175], ["P", 0.125, 0.125, 0.1313], ["P", 0.375, 0.375, 0.1313], ["P", 0.125, 0.625, 0.1313], ["P", 0.375, 0.875, 0.1313], ["P", 0.625, 0.125, 0.1313], ["P", 0.875, 0.375, 0.1313], ["P", 0.625, 0.625, 0.1313], ["P", 0.875, 0.875, 0.1313], ["Ga", 0.9956, 0.0056, 0.0889], ["Ga", 0.2516, 0.2516, 0.086], ["Ga", 0.0065, 0.4939, 0.0882], ["Ga", 0.2523, 0.7465, 0.0873], ["Ga", 0.5044, 0.0009, 0.0865], ["Ga", 0.7563, 0.243, 0.087], ["Ga", 0.4936, 0.5093, 0.0886], ["Ga", 0.7412, 0.7576, 0.0879], ["P", 0.1267, 0.3758, 0.0396], ["P", 0.3897, 0.134, 0.0429], ["P", 0.1305, 0.8857, 0.0493], ["P", 0.3784, 0.6311, 0.0391], ["P", 0.624, 0.3796, 0.0485], ["P", 0.8769, 0.1188, 0.0391], ["P", 0.6231, 0.8792, 0.0384], ["P", 0.8837, 0.6357, 0.0497], ["Ga", 0.0333, 0.2171, 0.998], ["Ga", 0.2619, 0.0018, 0.0053], ["Ga", 0.9912, 0.7853, 0.0085], ["Ga", 0.2685, 0.489, 0.9966], ["Ga", 0.4902, 0.2848, 0.9999], ["Ga", 0.7657, 0.9787, 0.9907], ["Ga", 0.4755, 0.7837, 0.9924], ["Ga", 0.7511, 0.5129, 0.0154], ["O", 0.2447, 0.9144, 0.8141], ["O", 0.4395, 0.0418, 0.5679], ["O", 0.4629, 0.22, 0.6921], ["O", 0.3365, 0.9762, 0.6521], ["Lu", 0.4702, 0.1365, 0.631], ["O", 0.1359, 0.5819, 0.5824], ["Al", 0.3987, 0.1243, 0.7324], ["O", 0.4251, 0.9653, 0.7346], ["O", 0.5963, 0.2514, 0.5922], ["O", 0.4394, 0.7394, 0.8455], ["Lu", 0.9501, 0.8152, 0.7136], ["O", 0.9823, 0.1574, 0.7364], ["Lu", 0.0013, 0.7181, 0.6102], ["O", 0.7248, 0.771, 0.5], ["Lu", 0.812, 0.145, 0.7036], ["O", 0.3518, 0.071, 0.9154], ["O", 0.3133, 0.2063, 0.4991], ["O", 0.9528, 0.8751, 0.7896], ["Lu", 0.8524, 0.1734, 0.9048], ["Lu", 0.6123, 0.9117, 0.7119], ["O", 0.7236, 0.2871, 0.7871], ["O", 0.0494, 0.6919, 0.9649], ["O", 0.5596, 0.7544, 0.5685], ["O", 0.5008, 0.4339, 0.7936], ["O", 0.343, 0.881, 0.9754], ["O", 0.5973, 0.8115, 0.7701], ["Lu", 0.4585, 0.8708, 0.6081], ["O", 0.1722, 0.199, 0.6408], ["Lu", 0.5436, 0.1179, 0.9065], ["O", 0.7135, 0.6451, 0.6574], ["Lu", 0.5092, 0.7447, 0.5038], ["O", 0.1529, 0.1043, 0.979], ["Lu", 0.859, 0.5283, 0.6829], ["O", 0.2635, 0.4066, 0.7326], ["O", 0.7738, 0.3452, 0.7072], ["Lu", 0.1416, 0.2664, 0.7053], ["O", 0.5118, 0.5262, 0.6259], ["O", 0.0156, 0.4222, 0.7127], ["O", 0.998, 0.2499, 0.9422], ["O", 0.8031, 0.934, 0.6955], ["O", 0.2187, 0.3131, 0.8814], ["Lu", 0.1183, 0.0058, 0.772], ["O", 0.8901, 0.4617, 0.8196], ["O", 0.653, 0.0911, 0.7396], ["O", 0.1326, 0.0714, 0.4657], ["O", 0.2132, 0.7701, 0.8913], ["O", 0.2933, 0.8205, 0.4841], ["Lu", 0.9955, 0.4726, 0.5494], ["O", 0.601, 0.6136, 0.4609], ["Lu", 0.3413, 0.4162, 0.5128], ["Lu", 0.801, 0.2289, 0.5779], ["Lu", 0.1685, 0.2495, 0.5717], ["O", 0.3707, 0.6035, 0.53], ["O", 0.5031, 0.3955, 0.4769], ["Lu", 0.2358, 0.7082, 0.8227], ["O", 0.7736, 0.0772, 0.8493], ["O", 0.8064, 0.7648, 0.8762], ["Lu", 0.3718, 0.8772, 0.9027], ["O", 0.5242, 0.7719, 0.9355], ["Lu", 0.157, 0.0045, 0.6287], ["O", 0.8629, 0.8434, 0.9744], ["Lu", 0.8917, 0.9322, 0.8502], ["Lu", 0.6973, 0.4585, 0.4922], ["Lu", 0.1643, 0.148, 0.9106], ["Lu", 0.6235, 0.1276, 0.8086], ["Lu", 0.0834, 0.4491, 0.8456], ["O", 0.7745, 0.3501, 0.8939], ["O", 0.5552, 0.2523, 0.8608], ["Al", 0.5328, 0.4025, 0.5886], ["O", 0.6511, 0.4709, 0.5567], ["Lu", 0.3154, 0.8153, 0.7013], ["O", 0.8866, 0.5493, 0.6032], ["Lu", 0.8776, 0.6694, 0.9297], ["Lu", 0.7967, 0.957, 0.6265], ["Lu", 0.5238, 0.6249, 0.7751], ["Lu", 0.3615, 0.4348, 0.8994], ["Lu", 0.3168, 0.5938, 0.6094], ["O", 0.6238, 0.1105, 0.4571], ["O", 0.8983, 0.8953, 0.4597], ["O", 0.7468, 0.5284, 0.9575], ["O", 0.599, 0.9919, 0.6419], ["Lu", 0.876, 0.6516, 0.8041], ["O", 0.0118, 0.6582, 0.6776], ["O", 0.8501, 0.6488, 0.7392], ["O", 0.2685, 0.6377, 0.6733], ["O", 0.2777, 0.5127, 0.8411], ["Lu", 0.672, 0.4105, 0.8357], ["O", 0.6784, 0.6062, 0.821], ["Al", 0.6634, 0.4096, 0.9279], ["O", 0.4882, 0.9514, 0.4912], ["O", 0.7238, 0.0607, 0.9416], ["Lu", 0.2909, 0.0118, 0.5139], ["O", 0.1365, 0.884, 0.7211], ["O", 0.3727, 0.3718, 0.579], ["O", 0.3432, 0.7144, 0.7627], ["O", 0.0105, 0.0561, 0.8814], ["O", 0.1023, 0.3183, 0.7967], ["O", 0.1679, 0.0577, 0.5643], ["O", 0.7433, 0.2644, 0.503], ["O", 0.9793, 0.2955, 0.5739], ["Lu", 0.865, 0.8804, 0.5274], ["Lu", 0.4384, 0.8943, 0.7999], ["Lu", 0.1951, 0.7084, 0.53], ["O", 0.5627, 0.5294, 0.7174], ["Lu", 0.7089, 0.6394, 0.59], ["O", 0.0205, 0.5954, 0.8906], ["O", 0.9965, 0.8986, 0.6416], ["O", 0.7622, 0.0417, 0.5558], ["O", 0.032, 0.7985, 0.5456], ["O", 0.4965, 0.765, 0.6721], ["Lu", 0.9184, 0.3368, 0.7675], ["Al", 0.5615, 0.6148, 0.6709], ["Al", 0.1442, 0.657, 0.9214], ["O", 0.2879, 0.7846, 0.5899], ["O", 0.5888, 0.2819, 0.9518], ["O", 0.8971, 0.4964, 0.4898], ["O", 0.5625, 0.5027, 0.8964], ["O", 0.3718, 0.3738, 0.9724], ["O", 0.0841, 0.614, 0.7924], ["O", 0.1539, 0.3916, 0.5228], ["Lu", 0.3137, 0.3428, 0.7934], ["O", 0.2493, 0.5497, 0.9407], ["O", 0.4527, 0.1996, 0.7786], ["Lu", 0.1503, 0.5654, 0.7239], ["O", 0.241, 0.1392, 0.7431], ["Lu", 0.5835, 0.3365, 0.7352], ["O", 0.8376, 0.1446, 0.6366], ["Lu", 0.5902, 0.1028, 0.5252], ["Lu", 0.6037, 0.695, 0.877], ["O", 0.1306, 0.6284, 0.4669], ["O", 0.5197, 0.9829, 0.8547], ["O", 0.8216, 0.7962, 0.5889]]}, "structure_after_r2scan": {"lattice_angstrom": [[10.9, 0.0, 0.0], [0.0, 10.9, 0.0], [0.0, 0.0, 31.139]], "sites_fractional": [["Ga", 0.0057, 0.9914, 0.4329], ["Ga", 0.2231, 0.2005, 0.4462], ["Ga", 0.001, 0.5206, 0.4438], ["Ga", 0.2225, 0.7381, 0.4355], ["Ga", 0.5085, 0.9985, 0.4332], ["Ga", 0.733, 0.2207, 0.4437], ["Ga", 0.5015, 0.4982, 0.4288], ["Ga", 0.7666, 0.7718, 0.442], ["P", 0.1207, 0.3668, 0.4039], ["P", 0.3685, 0.1204, 0.3949], ["P", 0.124, 0.8694, 0.3886], ["P", 0.3637, 0.6224, 0.3933], ["P", 0.637, 0.3681, 0.3929], ["P", 0.8755, 0.1272, 0.3962], ["P", 0.6272, 0.8662, 0.393], ["P", 0.8732, 0.6298, 0.396], ["Ga", 0.0001, 0.2531, 0.3527], ["Ga", 0.2512, 0.999, 0.349], ["Ga", 0.9949, 0.7454, 0.3489], ["Ga", 0.2405, 0.49, 0.3523], ["Ga", 0.4988, 0.2473, 0.3514], ["Ga", 0.7499, 0.0004, 0.3512], ["Ga", 0.4971, 0.7457, 0.3502], ["Ga", 0.7537, 0.5014, 0.3507], ["P", 0.125, 0.125, 0.3063], ["P", 0.375, 0.375, 0.3063], ["P", 0.125, 0.625, 0.3063], ["P", 0.375, 0.875, 0.3063], ["P", 0.625, 0.125, 0.3063], ["P", 0.875, 0.375, 0.3063], ["P", 0.625, 0.625, 0.3063], ["P", 0.875, 0.875, 0.3063], ["Ga", 0.0, 0.0, 0.2625], ["Ga", 0.25, 0.25, 0.2625], ["Ga", 0.0, 0.5, 0.2625], ["Ga", 0.25, 0.75, 0.2625], ["Ga", 0.5, 0.0, 0.2625], ["Ga", 0.75, 0.25, 0.2625], ["Ga", 0.5, 0.5, 0.2625], ["Ga", 0.75, 0.75, 0.2625], ["P", 0.125, 0.375, 0.2188], ["P", 0.375, 0.125, 0.2188], ["P", 0.125, 0.875, 0.2188], ["P", 0.375, 0.625, 0.2188], ["P", 0.625, 0.375, 0.2188], ["P", 0.875, 0.125, 0.2188], ["P", 0.625, 0.875, 0.2188], ["P", 0.875, 0.625, 0.2188], ["Ga", 0.0, 0.25, 0.175], ["Ga", 0.25, 0.0, 0.175], ["Ga", 0.0, 0.75, 0.175], ["Ga", 0.25, 0.5, 0.175], ["Ga", 0.5, 0.25, 0.175], ["Ga", 0.75, 0.0, 0.175], ["Ga", 0.5, 0.75, 0.175], ["Ga", 0.75, 0.5, 0.175], ["P", 0.125, 0.125, 0.1313], ["P", 0.375, 0.375, 0.1313], ["P", 0.125, 0.625, 0.1313], ["P", 0.375, 0.875, 0.1313], ["P", 0.625, 0.125, 0.1313], ["P", 0.875, 0.375, 0.1313], ["P", 0.625, 0.625, 0.1313], ["P", 0.875, 0.875, 0.1313], ["Ga", 0.9947, 0.0065, 0.0882], ["Ga", 0.2503, 0.252, 0.0857], ["Ga", 0.0048, 0.495, 0.0879], ["Ga", 0.2512, 0.7471, 0.0869], ["Ga", 0.5033, 0.0014, 0.0861], ["Ga", 0.7555, 0.2434, 0.0864], ["Ga", 0.4935, 0.5086, 0.0885], ["Ga", 0.74, 0.7583, 0.0879], ["P", 0.1242, 0.375, 0.039], ["P", 0.3866, 0.1334, 0.0422], ["P", 0.1281, 0.8854, 0.0484], ["P", 0.3757, 0.6279, 0.0388], ["P", 0.6207, 0.3779, 0.0479], ["P", 0.8763, 0.1204, 0.0374], ["P", 0.6215, 0.879, 0.0377], ["P", 0.8807, 0.6362, 0.0498], ["Ga", 0.0335, 0.2189, 0.995], ["Ga", 0.2584, 0.0019, 0.0036], ["Ga", 0.9863, 0.7848, 0.008], ["Ga", 0.2644, 0.4869, 0.9954], ["Ga", 0.4842, 0.2857, 0.9989], ["Ga", 0.7643, 0.98, 0.9896], ["Ga", 0.472, 0.7795, 0.9927], ["Ga", 0.7456, 0.5151, 0.0153], ["O", 0.2312, 0.917, 0.8124], ["O", 0.4301, 0.0346, 0.5677], ["O", 0.4494, 0.2143, 0.6936], ["O", 0.3188, 0.972, 0.6505], ["Lu", 0.4569, 0.1287, 0.6319], ["O", 0.123, 0.5732, 0.5815], ["Al", 0.384, 0.1203, 0.7339], ["O", 0.4084, 0.9618, 0.7336], ["O", 0.5809, 0.248, 0.5931], ["O", 0.4209, 0.7418, 0.8446], ["Lu", 0.9384, 0.8174, 0.712], ["O", 0.9667, 0.157, 0.7358], ["Lu", 0.9886, 0.7134, 0.6094], ["O", 0.7164, 0.7675, 0.4988], ["Lu", 0.7947, 0.1422, 0.7037], ["O", 0.347, 0.0637, 0.9166], ["O", 0.3128, 0.1988, 0.4981], ["O", 0.9428, 0.8755, 0.79], ["Lu", 0.8505, 0.1786, 0.9039], ["Lu", 0.5978, 0.9028, 0.7124], ["O", 0.7083, 0.2875, 0.7866], ["O", 0.0401, 0.6861, 0.9654], ["O", 0.5489, 0.7509, 0.5675], ["O", 0.4799, 0.4245, 0.7971], ["O", 0.3381, 0.8754, 0.9761], ["O", 0.5654, 0.7999, 0.7686], ["Lu", 0.4444, 0.8629, 0.6077], ["O", 0.1585, 0.2068, 0.6439], ["Lu", 0.5373, 0.1161, 0.9078], ["O", 0.695, 0.6373, 0.6587], ["Lu", 0.5, 0.7407, 0.503], ["O", 0.1501, 0.1037, 0.9767], ["Lu", 0.8463, 0.5293, 0.6848], ["O", 0.2482, 0.4059, 0.7376], ["O", 0.7553, 0.3437, 0.7068], ["Lu", 0.1267, 0.2713, 0.7086], ["O", 0.4942, 0.5215, 0.627], ["O", 0.0002, 0.4254, 0.7162], ["O", 0.0047, 0.2569, 0.9384], ["O", 0.7877, 0.9304, 0.6948], ["O", 0.2513, 0.2923, 0.8717], ["Lu", 0.1002, 0.0092, 0.7721], ["O", 0.8687, 0.4672, 0.8179], ["O", 0.6422, 0.0795, 0.7416], ["O", 0.1268, 0.0691, 0.4654], ["O", 0.198, 0.7738, 0.8929], ["O", 0.2795, 0.8216, 0.484], ["Lu", 0.9825, 0.4661, 0.5483], ["O", 0.5933, 0.6114, 0.4593], ["Lu", 0.331, 0.4109, 0.5119], ["Lu", 0.7866, 0.226, 0.5782], ["Lu", 0.158, 0.2515, 0.5744], ["O", 0.362, 0.5992, 0.5238], ["O", 0.494, 0.3908, 0.475], ["Lu", 0.2141, 0.715, 0.8238], ["O", 0.7796, 0.0811, 0.8479], ["O", 0.7942, 0.7611, 0.8745], ["Lu", 0.3622, 0.8714, 0.9049], ["O", 0.5173, 0.7667, 0.9354], ["Lu", 0.1369, 0.0121, 0.6337], ["O", 0.86, 0.8446, 0.9727], ["Lu", 0.8901, 0.9305, 0.8521], ["Lu", 0.685, 0.4577, 0.4933], ["Lu", 0.1661, 0.1496, 0.9077], ["Lu", 0.6215, 0.1241, 0.81], ["Lu", 0.061, 0.463, 0.8417], ["O", 0.77, 0.3553, 0.8942], ["O", 0.5576, 0.2464, 0.8616], ["Al", 0.517, 0.3986, 0.5899], ["O", 0.6328, 0.4678, 0.5572], ["Lu", 0.298, 0.8149, 0.7015], ["O", 0.8727, 0.5454, 0.6021], ["Lu", 0.8664, 0.6707, 0.9301], ["Lu", 0.7809, 0.9527, 0.6259], ["Lu", 0.4874, 0.6165, 0.7775], ["Lu", 0.3562, 0.4387, 0.8969], ["Lu", 0.2993, 0.5864, 0.6113], ["O", 0.6183, 0.1069, 0.4562], ["O", 0.8914, 0.8918, 0.459], ["O", 0.7362, 0.5312, 0.9574], ["O", 0.5834, 0.9851, 0.6428], ["Lu", 0.8507, 0.6577, 0.803], ["O", 0.9986, 0.6581, 0.6774], ["O", 0.8324, 0.6575, 0.738], ["O", 0.2496, 0.6357, 0.6733], ["O", 0.2551, 0.5229, 0.8443], ["Lu", 0.6609, 0.4109, 0.8362], ["O", 0.6559, 0.6059, 0.8191], ["Al", 0.656, 0.4105, 0.9279], ["O", 0.479, 0.9482, 0.49], ["O", 0.7234, 0.0618, 0.9402], ["Lu", 0.2804, 0.0086, 0.5162], ["O", 0.1215, 0.8984, 0.7177], ["O", 0.3574, 0.3702, 0.579], ["O", 0.3049, 0.7001, 0.7608], ["O", 0.0112, 0.0575, 0.8803], ["O", 0.079, 0.3124, 0.7996], ["O", 0.1613, 0.0602, 0.5682], ["O", 0.7313, 0.2641, 0.5033], ["O", 0.9663, 0.2907, 0.5741], ["Lu", 0.8539, 0.877, 0.5275], ["Lu", 0.426, 0.9033, 0.8016], ["Lu", 0.1858, 0.7013, 0.5291], ["O", 0.5365, 0.5257, 0.7193], ["Lu", 0.694, 0.634, 0.5916], ["O", 0.0086, 0.5968, 0.8909], ["O", 0.9792, 0.8964, 0.6403], ["O", 0.7494, 0.0391, 0.5552], ["O", 0.0214, 0.7927, 0.5446], ["O", 0.4778, 0.7596, 0.6713], ["Lu", 0.9003, 0.3338, 0.7683], ["Al", 0.543, 0.6095, 0.6725], ["Al", 0.1338, 0.6543, 0.9217], ["O", 0.2807, 0.7707, 0.5879], ["O", 0.5861, 0.2809, 0.9518], ["O", 0.887, 0.4909, 0.4877], ["O", 0.5549, 0.5031, 0.896], ["O", 0.365, 0.3709, 0.9701], ["O", 0.0618, 0.6162, 0.7944], ["O", 0.142, 0.3839, 0.5211], ["Lu", 0.2971, 0.3218, 0.7989], ["O", 0.2412, 0.5477, 0.9399], ["O", 0.442, 0.1844, 0.7814], ["Lu", 0.1437, 0.5672, 0.7278], ["O", 0.2282, 0.1446, 0.7466], ["Lu", 0.5652, 0.3351, 0.7368], ["O", 0.8216, 0.1404, 0.6365], ["Lu", 0.5772, 0.0995, 0.5244], ["Lu", 0.592, 0.6994, 0.875], ["O", 0.1222, 0.6256, 0.4649], ["O", 0.5212, 0.9782, 0.8557], ["O", 0.808, 0.7908, 0.5883]]}, "definitions": "The barrier for holes is the channel's valence edge less the insulator's, and that for electrons is the insulator's conduction edge less the channel's. By our own rule, the glass's valence edge passes over one filled level for every 20 anions, which in oxides usually puts it 0.2 to 0.7 eV under the highest, and with nitrogen can put it further. Its conduction edge passes over up to as many empty levels that are spread over fewer than ten atoms.", "run_times": ["r²SCAN and HSE06 on the channel's crystal in our DFT code (8 atoms): 15 s on 16 vCPUs (AMD EPYC).", "melt, quench and vibrations of the glass with PET-MAD, 6 runs (100 atoms): 1,459 to 2,030 s each on 4 vCPUs (AMD EPYC, Intel Xeon).", "r²SCAN relaxation of the glass in our DFT code, 6 runs (100 atoms): 178 to 624 s each on 16 vCPUs (AMD EPYC, Intel Xeon).", "levels of the glass in our DFT code, once with HSE06 and twice with dielectric-dependent PBE0, 6 runs (100 atoms): 453 to 827 s each on 16 vCPUs (AMD EPYC, Intel Xeon).", "melt and quench of the insulator on the channel with PET-MAD, 10 runs (220 atoms): 677 to 1,339 s each on 16 vCPUs (AMD EPYC, Intel Xeon).", "r²SCAN relaxation of the stack in our DFT code, 10 runs (220 atoms): 313 to 655 s each on 16 vCPUs (AMD EPYC, Intel Xeon)."]}